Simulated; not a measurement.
{"material": "amorphous SiO₂/largely crystalline HfO₂ with an oxide layer of 75% Gd and 25% Li", "family": "dipole layers between amorphous silica and largely crystalline hafnia", "design": {"dopant": "Gd", "codopant": "Li", "share": 25}, "added_cations_1e14_per_cm2": {"Gd": 5.44, "Li": 1.81}, "method": "Learned potentials made this structure. NEP89 quenched the two films, and PET-MAD relaxed them, and then, with every mass set to 25 u, melted the middle of the stack at 5000 K, held it at 3200 K for 4.5 ps, cooled it to 1400 K in 9 ps and then to 100 K, and relaxed it. r²SCAN in VASP at 420 eV (PAW, Γ point, dipole correction) then relaxed it for up to 12 steps, towards 0.12 eV/Å. Atoms tagged 0 stayed where the potentials put them, and those tagged 2 moved as one body. A threshold shift is the vacuum step of a blank, which is the same stack with a layer of HfO₂, less this stack's. The learned potential is poor for open 4f shells, so it melted Y in place of Gd, and only the DFT relaxation tells the two apart. There Gd is trivalent, with its 4f electrons held in the core, so their levels are left out of the gap. Our DFT code has no PAW file of Eu, Gd or Yb with 4f in the core, so VASP calculated these cells. The undoped ones are our DFT code's.", "check_against_measurements": "This method missed its check: for six elements, differences between mean shifts were 0.32 V off, where 0.25 was allowed and predicting no change gives 0.44. That supports a large change's direction, and not its size. The other quantities are unchecked. Measured with Gd alone, in other stacks: about −0.35 V from a cap of unknown dose, though +0.11 V without the gate's silicon overlayer (Caraveo-Frescas et al., Applied Physics Letters, 2012). No measured shift was compared for Li.", "limits": "There is no silicon channel, gate metal or fixed charge, and the layer was put at the interface by hand. The potentials have no explicit long-range electrostatics. PET-MAD's energies favour large dipoles more than r²SCAN's do, so it probably exaggerates differences between layers. The slab's free faces can set its gap. The melt's height is fixed by an assumed volume for each oxide, which the added thickness mostly repeats.", "note": "This is one small glass. Its step scatters from glass to glass by 0.6 to 1.2 V, depending on the layer, so only the mean of many is a prediction. A state's shares are of its weight inside VASP's PAW spheres, and another division would give other shares.", "zero_of_the_shifts": "The blank only adds HfO₂ to HfO₂, which should shift nothing, yet its vacuum step lies 0.26 ± 0.05 V from that of the stack with no layer, for an unknown cause. So the zero of these shifts is unsure by about that much, and those from the blank were mostly more negative than the measured ones.", "threshold_shift_of_all_cells_V": {"mean": -0.629, "standard_error": 0.085, "cells": 126, "mean_from_the_stack_with_no_layer": -0.366}, "r2SCAN": {"vacuum_step_hafnia_less_silica_eV": -1.076, "slab_gap_eV": 4.076, "highest_filled_state_shares": {"Si": 0.0, "O": 0.92, "Hf": 0.01, "Gd": 0.07, "Li": 0.0}, "lowest_empty_state_shares": {"Si": 0.0, "O": 0.16, "Hf": 0.81, "Gd": 0.02, "Li": 0.0}, "threshold_shift_V": -1.016, "largest_force_left_eV_per_angstrom": 0.149, "dopants": {"Gd": {"effective_coordination_number": 5.49, "oxygen_bond_angstrom": 2.301, "share_of_its_oxygens_on_Si": 0.46, "share_of_its_oxygens_on_Hf": 0.62}, "Li": {"effective_coordination_number": 3.43, "oxygen_bond_angstrom": 2.047, "share_of_its_oxygens_on_Si": 0.86, "share_of_its_oxygens_on_Hf": 0.29}}, "Si_O_Si_bridges": 40, "oxygens_on_one_Si": 16, "O_O_bonds": 0}, "structure_from_the_learned_potentials": {"cell_angstrom": [10.5, 10.5, 29.0], "elements": "Si O Si Si Si O O O O Si O O Si O O O O O Si O O Si O O Si Si O Si O Si O O O O Si O O Si O Si O O O Si Si O Si Si Si O Si O O O Si O O O O O O O O Si O O O O O Si O O O Hf Hf Hf Hf Hf Hf O Hf O Hf O O O O O Hf Hf O O O O Hf O O O Hf O O O O O Hf O O O O Hf Hf Hf Hf O O O O O O O O Hf O Hf O O O Hf O O O O Hf O O O O Hf O Hf O O Hf O O O Gd O Gd O Gd O Gd O O Gd O Gd Li O O Li", "tags": "111101100011101111100011001001100010010001111001001111000110010000110111121221211111212122211222211112121211212212112211112112211122112222221222111111111111111111", "positions_angstrom": [[0.863, 6.616, 13.912], [7.242, 6.823, 12.73], [6.211, 7.837, 11.961], [2.674, 7.887, 9.467], [8.864, 7.868, 6.494], [10.426, 2.145, 12.119], [2.231, 7.47, 10.988], [5.533, 2.681, 6.831], [7.373, 4.471, 6.191], [2.384, 2.802, 9.047], [6.819, 0.13, 15.014], [9.223, 3.903, 10.468], [4.738, 4.361, 11.722], [10.433, 10.126, 8.722], [4.005, 0.8, 13.221], [9.173, 1.357, 9.973], [9.227, 8.144, 10.469], [3.13, 1.556, 9.763], [8.024, 7.572, 9.601], [9.747, 3.645, 5.542], [7.304, 3.575, 8.635], [9.928, 2.061, 5.922], [4.658, 7.325, 12.095], [10.44, 7.299, 12.81], [4.35, 5.27, 8.951], [6.373, 3.944, 7.342], [3.305, 9.377, 9.501], [0.784, 9.171, 7.71], [3.167, 4.187, 8.832], [3.166, 6.711, 12.109], [3.272, 5.097, 11.875], [6.188, 0.344, 5.812], [8.029, 0.079, 7.658], [1.421, 7.861, 8.395], [10.128, 2.557, 10.63], [2.064, 2.247, 7.583], [4.922, 0.519, 8.165], [5.05, 1.289, 12.117], [10.311, 8.581, 6.573], [8.949, 4.845, 6.324], [3.718, 6.763, 9.031], [0.143, 3.518, 16.458], [0.435, 5.057, 14.196], [8.502, 4.551, 9.189], [4.109, 0.291, 9.539], [1.906, 10.106, 7.027], [2.13, 1.106, 6.45], [7.434, 7.663, 16.518], [5.07, 1.144, 6.665], [5.334, 5.141, 7.682], [7.153, 10.34, 13.424], [6.161, 9.214, 12.812], [5.101, 0.323, 10.809], [7.986, 5.946, 9.797], [7.746, 10.481, 6.052], [3.649, 1.097, 5.867], [9.071, 6.394, 5.819], [5.238, 4.943, 10.278], [0.639, 7.148, 15.42], [9.815, 1.931, 7.551], [0.899, 1.515, 5.452], [8.646, 10.0, 13.052], [9.45, 4.824, 7.881], [9.256, 0.728, 8.49], [8.181, 7.773, 7.979], [7.981, 8.925, 5.612], [5.658, 4.656, 12.99], [4.637, 2.766, 11.619], [8.751, 1.072, 5.335], [2.67, 0.169, 13.959], [6.624, 8.022, 10.376], [0.989, 2.96, 9.831], [1.832, 6.169, 20.027], [6.998, 9.204, 23.236], [4.904, 3.721, 17.371], [8.748, 6.62, 22.137], [5.245, 1.369, 22.134], [2.663, 3.602, 19.66], [5.245, 6.618, 22.138], [8.308, 4.07, 14.345], [7.332, 5.245, 19.427], [5.517, 1.813, 16.936], [9.482, 2.85, 18.51], [3.494, 7.343, 17.234], [1.744, 10.499, 23.605], [2.149, 1.556, 19.96], [0.0, 5.212, 21.658], [0.329, 6.515, 17.77], [10.497, 9.207, 23.237], [1.745, 6.619, 22.141], [10.493, 10.461, 21.653], [5.602, 6.578, 20.018], [3.935, 4.974, 18.766], [3.494, 10.456, 21.65], [10.497, 3.955, 23.239], [6.997, 2.482, 21.847], [1.744, 2.805, 23.662], [3.354, 9.612, 15.05], [6.962, 5.448, 14.267], [8.062, 1.94, 17.276], [8.86, 4.162, 20.088], [8.748, 8.056, 23.664], [4.785, 8.829, 19.556], [5.245, 10.497, 23.607], [6.7, 8.391, 19.628], [10.497, 7.737, 21.847], [3.109, 2.899, 17.826], [6.784, 9.978, 18.369], [8.744, 10.498, 23.611], [3.584, 7.059, 19.165], [8.747, 1.369, 22.136], [3.497, 9.205, 23.235], [9.284, 0.193, 16.512], [1.746, 8.059, 23.665], [7.051, 7.117, 18.052], [8.649, 6.821, 20.031], [6.998, 10.455, 21.651], [3.495, 7.731, 21.849], [6.31, 3.602, 18.788], [8.812, 4.855, 17.845], [9.198, 1.436, 14.981], [6.716, 1.426, 18.879], [10.496, 2.489, 21.844], [3.315, 10.378, 19.545], [0.605, 10.081, 16.17], [6.997, 7.732, 21.848], [8.743, 5.247, 23.608], [10.034, 5.449, 16.227], [8.44, 1.597, 19.846], [2.472, 6.861, 13.572], [5.246, 2.805, 23.661], [3.492, 5.204, 21.655], [10.384, 5.653, 19.526], [5.042, 1.206, 19.968], [6.994, 5.206, 21.653], [3.495, 2.482, 21.847], [5.244, 5.246, 23.611], [3.495, 3.954, 23.238], [8.748, 2.806, 23.664], [1.743, 1.371, 22.133], [0.784, 3.83, 19.146], [5.246, 8.056, 23.661], [6.996, 3.953, 23.236], [1.746, 5.248, 23.618], [10.398, 1.141, 17.984], [3.296, 0.068, 17.573], [10.335, 9.341, 11.997], [8.178, 6.435, 15.698], [7.175, 2.357, 15.265], [2.224, 8.698, 19.24], [5.106, 10.025, 16.35], [5.858, 4.423, 15.76], [0.117, 2.827, 14.126], [1.652, 9.993, 12.937], [6.548, 1.301, 12.818], [1.732, 1.479, 16.864], [6.015, 7.973, 15.794], [1.556, 8.377, 17.038], [4.028, 7.561, 15.331], [8.513, 8.846, 16.633], [1.989, 1.531, 14.68], [9.025, 6.592, 11.807]]}, "structure_after_r2SCAN": {"cell_angstrom": [10.5, 10.5, 29.0], "elements": "Si O Si Si Si O O O O Si O O Si O O O O O Si O O Si O O Si Si O Si O Si O O O O Si O O Si O Si O O O Si Si O Si Si Si O Si O O O Si O O O O O O O O Si O O O O O Si O O O Hf Hf Hf Hf Hf Hf O Hf O Hf O O O O O Hf Hf O O O O Hf O O O Hf O O O O O Hf O O O O Hf Hf Hf Hf O O O O O O O O Hf O Hf O O O Hf O O O O Hf O O O O Hf O Hf O O Hf O O O Gd O Gd O Gd O Gd O O Gd O Gd Li O O Li", "tags": "111101100011101111100011001001100010010001111001001111000110010000110111121221211111212122211222211112121211212212112211112112211122112222221222111111111111111111", "positions_angstrom": [[0.816, 6.867, 13.852], [7.205, 6.918, 12.677], [6.153, 7.906, 11.914], [2.676, 7.894, 9.45], [8.864, 7.868, 6.494], [10.362, 2.08, 12.108], [2.201, 7.486, 10.95], [5.533, 2.681, 6.831], [7.373, 4.471, 6.191], [2.384, 2.802, 9.047], [6.547, 0.199, 15.072], [9.215, 3.896, 10.456], [4.702, 4.42, 11.73], [10.433, 10.126, 8.722], [3.901, 0.893, 13.223], [9.163, 1.337, 9.978], [9.123, 8.276, 10.477], [3.114, 1.549, 9.76], [7.979, 7.61, 9.598], [9.747, 3.645, 5.542], [7.304, 3.575, 8.635], [9.928, 2.061, 5.922], [4.616, 7.361, 12.054], [10.439, 7.627, 12.776], [4.35, 5.27, 8.951], [6.373, 3.944, 7.342], [3.319, 9.379, 9.484], [0.784, 9.171, 7.71], [3.167, 4.187, 8.832], [3.128, 6.751, 12.066], [3.221, 5.139, 11.844], [6.188, 0.344, 5.812], [8.029, 0.079, 7.658], [1.421, 7.861, 8.395], [10.115, 2.556, 10.621], [2.064, 2.247, 7.583], [4.922, 0.519, 8.165], [4.969, 1.347, 12.128], [10.311, 8.581, 6.573], [8.949, 4.845, 6.324], [3.718, 6.763, 9.031], [0.096, 3.799, 16.391], [0.288, 5.333, 14.139], [8.491, 4.576, 9.193], [4.109, 0.296, 9.54], [1.906, 10.106, 7.027], [2.13, 1.106, 6.45], [7.433, 7.803, 16.334], [5.07, 1.144, 6.665], [5.334, 5.141, 7.682], [6.982, 10.386, 13.51], [6.055, 9.274, 12.779], [5.073, 0.371, 10.829], [7.99, 5.98, 9.797], [7.746, 10.481, 6.052], [3.649, 1.097, 5.867], [9.071, 6.394, 5.819], [5.234, 4.966, 10.284], [0.695, 7.404, 15.368], [9.815, 1.931, 7.551], [0.899, 1.515, 5.452], [8.497, 10.095, 13.189], [9.45, 4.824, 7.881], [9.256, 0.728, 8.49], [8.181, 7.773, 7.979], [7.981, 8.925, 5.612], [5.572, 4.772, 13.016], [4.595, 2.828, 11.626], [8.751, 1.072, 5.335], [2.526, 0.335, 13.947], [6.546, 8.053, 10.322], [0.987, 2.949, 9.844], [1.814, 6.507, 19.93], [6.952, 9.596, 23.131], [4.864, 3.996, 17.356], [8.702, 7.012, 22.032], [5.2, 1.761, 22.029], [2.599, 4.038, 19.572], [5.2, 7.01, 22.033], [8.148, 4.169, 14.202], [7.286, 5.587, 19.36], [5.441, 2.075, 17.015], [9.415, 3.197, 18.49], [3.642, 7.866, 17.12], [1.699, 10.891, 23.5], [2.129, 1.949, 19.874], [-0.045, 5.604, 21.553], [0.384, 6.862, 17.719], [10.451, 9.599, 23.132], [1.7, 7.011, 22.036], [10.448, 10.853, 21.548], [5.543, 7.011, 19.935], [3.89, 5.375, 18.648], [3.449, 10.848, 21.545], [10.451, 4.347, 23.134], [6.952, 2.874, 21.742], [1.698, 3.197, 23.557], [3.145, 9.742, 15.065], [6.884, 5.623, 14.245], [7.979, 2.342, 17.264], [8.799, 4.552, 20.048], [8.702, 8.448, 23.559], [4.871, 9.285, 19.148], [5.2, 10.889, 23.502], [6.778, 8.714, 19.493], [10.452, 8.129, 21.741], [3.039, 3.28, 17.778], [7.137, 10.328, 18.361], [8.699, 10.89, 23.506], [3.605, 7.452, 19.046], [8.702, 1.761, 22.031], [3.451, 9.597, 23.13], [9.09, 0.442, 16.627], [1.701, 8.451, 23.56], [7.008, 7.416, 17.918], [8.577, 7.224, 19.931], [6.953, 10.847, 21.546], [3.45, 8.123, 21.744], [6.267, 3.962, 18.775], [8.869, 5.247, 17.843], [8.991, 1.606, 15.044], [6.694, 1.758, 18.828], [10.45, 2.881, 21.739], [3.293, 10.775, 19.459], [0.402, 10.418, 16.198], [6.952, 8.124, 21.742], [8.698, 5.639, 23.503], [10.088, 5.761, 16.214], [8.392, 2.01, 19.826], [2.455, 6.956, 13.534], [5.201, 3.197, 23.556], [3.447, 5.596, 21.55], [10.342, 6.015, 19.444], [5.004, 1.547, 19.879], [6.948, 5.598, 21.548], [3.45, 2.874, 21.742], [5.199, 5.638, 23.506], [3.449, 4.345, 23.133], [8.702, 3.198, 23.559], [1.698, 1.763, 22.028], [0.72, 4.197, 19.069], [5.201, 8.448, 23.556], [6.951, 4.345, 23.131], [1.701, 5.64, 23.512], [10.274, 1.462, 18.017], [3.12, 0.387, 17.492], [10.171, 9.711, 11.96], [8.245, 6.553, 15.611], [6.943, 2.492, 15.201], [2.274, 9.036, 19.225], [4.903, 9.927, 16.493], [5.792, 4.634, 15.737], [-0.176, 3.054, 14.079], [1.572, 10.111, 12.9], [6.446, 1.362, 12.866], [1.569, 1.875, 16.816], [6.032, 7.909, 15.519], [1.55, 8.78, 16.927], [3.838, 7.742, 14.975], [8.45, 9.033, 16.425], [1.83, 1.701, 14.608], [9.024, 6.865, 11.876]]}, "run_times": ["melt and quench of 2 cells with the learned potential PET-MAD, 64 runs (162 atoms): 2,185 to 7,418 s each on 4 vCPUs (AMD EPYC, Intel Xeon).", "r²SCAN relaxation in VASP, 126 runs (162 atoms): 1,263 to 5,955 s each on 16 vCPUs (AMD EPYC, Intel Xeon).", "HSE06 single point in VASP, 4 runs (162 atoms): 1,555 to 2,656 s each on 16 vCPUs (AMD EPYC)."]}